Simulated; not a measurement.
{"formula": "NiMnV2O7", "space_group": "C2", "property": "piezoelectric response", "method": {"name": "r²SCAN+U (U = 2.4 eV on Ni, 1.7 eV on Mn and 1 eV on V), from the Berry phases and stresses of strained cells, the Born charges and the vibrations at Γ, at 0 K, with those charges from Berry phases, and with the electronic permittivity in HSE06, in its magnetic order", "program": "dft", "known_error": "In our tests of r²SCAN on three crystals like wurtzite, d₃₃ was 2 to 20% from the measured one, and a soft crystal's coefficients, or those whose electrons' and atoms' parts largely cancel, can be much further off; none of those tests was on a magnet."}, "notes": ["Perturbation theory here doesn't take r²SCAN with spin, so the electronic permittivity, on which k² and g rest in part, is HSE06's. In our tests HSE06's electronic permittivity was 5% below the measured one in MnO, and 7 to 25% below PBEsol+U's in four oxides.", "The coefficients are the independent ones of one domain, in Voigt's notation, with x along a and y in the plane of a and b. e is for a held strain, and d for a free crystal. Both change sign in the inverted crystal.", "The remaining notes are on the crystal's structure and ground state.", "In our tests on oxides, the gap in r²SCAN with a U missed measured ones by 0.5 eV on average, and was about as often too wide as too narrow.", "r²SCAN+U can choose the wrong magnetic order, or give one to a crystal that really has none."], "caution": "Some of these results are doubtful; see the notes after them.", "structure": {"cell": {"a": 6.437, "b": 8.61, "c": 4.966, "beta": 102.45}, "sites": [["Ni", "2a", 0, 0, 0], ["Mn", "2a", 0, 0.371, 0], ["V", "4c", 0.2407, 0.6738, 0.399], ["O", "2b", 0, 0.6416, 0.5], ["O", "4c", 0.0843, 0.1835, 0.2786], ["O", "4c", 0.2084, 0.8427, 0.2259], ["O", "4c", 0.2543, 0.0146, 0.8092]], "relaxed_in": "r²SCAN+U (U = 2.4 eV on Ni, 1.7 eV on Mn and 1 eV on V)", "starting_structure": "a calculated one from the Open Quantum Materials Database"}, "values": {"largest_longitudinal_e_C_per_m2": null, "largest_longitudinal_d_pC_per_N": null, "largest_shear_d_pC_per_N": null, "size_of_hydrostatic_d_pC_per_N": null, "largest_longitudinal_g_mV_m_per_N": null, "largest_thickness_coupling_k2_percent": null, "largest_shear_thickness_coupling_k2_percent": null, "largest_clamped_film_e31f_C_per_m2": null, "largest_harvesting_figure_GPa": null, "e_C_per_m2": null, "d_pC_per_N": null}, "ground_state": {"method": "r²SCAN+U", "program": "dft", "energy_above_hull_meV_per_atom": 24, "magnetic_order": "antiferromagnetic"}, "notes_on_the_results": {"notes": ["The numbers that follow are only as calculated, and are too unsure to count as results. A small error in the forces would change the coefficients e by more than a quarter, mostly through the vibration at 17 cm⁻¹. That vibration's kinetic energy is 63% O and 31% V.", "Piezoelectric stress coefficients, with x along a and y in the plane of a and b: e₁₄ = 1.38, e₁₆ = 7.99, e₂₁ = 0.28, e₂₂ = −0.14, e₂₃ = −0.17, e₂₅ = −0.14, e₃₄ = −0.70 and e₃₆ = −1.04 C/m². Strain coefficients, for a free crystal, as calculated but too unsure to count: d₁₄ = 49.7, d₁₆ = 298, d₂₁ = 8.6, d₂₂ = −3.3, d₂₃ = −3.9, d₂₅ = −5.1, d₃₄ = −17.2 and d₃₆ = −40.3 pC/N.", "Elastic constants, with the atoms free and no field: C₁₁ = 129, C₁₂ = 96.0, C₁₃ = 109, C₂₂ = 153, C₂₃ = 104, C₃₃ = 194, C₄₄ = 48.9, C₅₅ = 45.1, C₆₆ = 27.4, C₁₅ = 15.5, C₂₅ = 11.0, C₃₅ = 1.2 and C₄₆ = −3.5 GPa.", "The longitudinal e is largest in size along (x, y, z) = (0.82, 0.57, 0.00), at +6.23 C/m². Of that, +0.18 comes from the electrons with the atoms held, and +6.05 from the atoms' shifts, to which the vibration at 17 cm⁻¹ (63% O and 31% V, by kinetic energy) gives +5.25.", "The coupling k² of a plate's longitudinal thickness vibration is too unsure to count as a result, since a strain or a vibration is so soft that a small error in its stiffness would change it by more than a quarter. A shear thickness vibration's k² is too unsure to count as a result, since a small error in the forces would change it by more than a quarter.", "A clamped film's transverse coefficient e₃₁,f is too unsure to count as a result, since a small error in the forces would change it by more than a quarter.", "The strain coefficients d are too unsure to count one by one, since together they would change by more than a quarter with C₁₁, C₂₂, … C₆₆ each 1 GPa stiffer and the vibrations stiffer by their likely error. Most of that change comes from the vibrations, the lowest of which is at 17 cm⁻¹. So stiffened, the largest longitudinal d would be 32.6 pC/N and the largest shear coefficient would be 78.7 pC/N. A plate's largest voltage coefficient g is less sensitive, and is 66.6 mV m/N in size, with the field along (x, y, z) = (0.06, 0.70, 0.72). The hydrostatic coefficient, which is the polarisation that an equal pressure on all sides gives, is less sensitive, and is 1.4 pC/N in size. For a field along the polar axis, in whichever sense gives the larger result, the least of the three principal strain coefficients is −4.4 pC/N.", "Those oversensitive figures came out as follows: the longitudinal k² 5.5%, the shear k² 24.0%, e₃₁,f 10.91 C/m², e₃₁,f²/ε 22.4 GPa, the largest longitudinal d 117.3 pC/N and the largest shear coefficient 297.7 pC/N.", "The lowest vibration at Γ, at 17 cm⁻¹, is too near zero to tell whether the crystal would distort.", "A comparison in PBEsol, with a U of 3.9 eV on Mn, 6.2 eV on Ni and 2.4 eV on V, on the crystal relaxed again, gave no result. A small error in the forces would change the coefficients e by more than a quarter, mostly through the vibration at 42 cm⁻¹. That vibration's kinetic energy is 62% O and 35% V. That relaxation, and any run in PBEsol with phonons or Berry phases, count in this record's times, but not in its values."]}, "run_times": {"this_property": ["r²SCAN+U finite-difference Γ-point phonons with their ground state (22 atoms, 75 k-points, spin-polarised): 14 min on 16 vCPUs (Intel Xeon).", "r²SCAN+U single point with Berry-phase polarisation, 46 runs (22 atoms, spin-polarised): from 19 s (144 k-points) to 1.7 min (108 k-points) on 16 vCPUs, summing to 39 min.", "HSE06 single point (22 atoms, 18 k-points, spin-polarised): 36 s on 16 vCPUs (Intel Xeon).", "HSE06 DFPT permittivity and Born charges with their ground state (22 atoms, 18 k-points, further k-points of its own for the field's response, spin-polarised): 6.5 min on 32 vCPUs (Intel Xeon).", "PBEsol+U single point (22 atoms, 45 k-points, spin-polarised): 17 s on 4 vCPUs (AMD EPYC).", "PBEsol+U single point (22 atoms, 147 k-points, spin-polarised): 19 s on 16 vCPUs (Intel Xeon).", "PBEsol+U relaxation (22 atoms, 45 k-points, spin-polarised, 6 steps): 19 s on 16 vCPUs (Intel Xeon).", "PBEsol+U single point with band energies, 3 runs (22 atoms, 147 k-points, spin-polarised): from 39 s (bands at 90 k-points) to 56 s (bands at 26 k-points) on 16 vCPUs (Intel Xeon), summing to 2.3 min.", "PBEsol+U DFPT Γ-point phonons, permittivity and Born charges with their ground state (22 atoms, 60 k-points, further k-points of its own for the field's response, spin-polarised): 6.1 min on 16 vCPUs (Intel Xeon).", "PBEsol+U DFPT Γ-point phonons with their ground state (22 atoms, 256 k-points, spin-polarised): 20 min on 16 vCPUs (Intel Xeon).", "PBEsol+U single point with Berry-phase polarisation, 9 runs (22 atoms, 144 k-points, spin-polarised): 19 to 54 s each on 16 vCPUs, summing to 5.3 min.", "Together these used 27 vCPU-hours."]}}